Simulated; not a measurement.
{"formula": "PbCrF4", "space_group": "I4/mcm", "property": "effective masses", "method": {"name": "r²SCAN+U without spin–orbit coupling or phonons, as the bare bands' conductivity masses, averaged over each edge's carriers at 300 K", "program": "The DFT code and BoltzTraP2 26.3.1"}, "notes": ["A carrier's mass is the harmonic mean over directions.", "The distance to the next band is the least at one k-point, among the states within 0.1 eV of the edge.", "A density-of-states mass is that of one band with both spins which would hold as many carriers.", "Spin–orbit coupling on its heavy atoms can change the masses markedly.", "The moments are held in their order, which a real crystal may have lost at 300 K. Another order, even of nearly the same energy, can halve or double a heavy mass.", "These masses can depend strongly on the U, and with the same U two codes differed by a quarter in one of our tests. Real carriers in such a crystal may hop as small polarons, which are left out.", "Coordinates of k are in the reciprocal axes of the conventional cell.", "The remaining notes are on the crystal's structure and ground state.", "In our tests on five chlorides and bromides, the gap in r²SCAN with a U was up to 1.5 eV too narrow. We have tested no fluoride, whose gap may be several eV too narrow.", "With spin–orbit coupling a gap in r²SCAN+U is usually too narrow, so it needn't be nearer the real one than the gap without.", "r²SCAN+U can choose the wrong magnetic order, or give one to a crystal that really has none."], "caution": "Some of these results are doubtful; see the notes after them.", "values": {"electron_mass_mₑ": 0.63, "electron_masses_by_direction_mₑ": {"in the ab plane": 0.67, "along c": 0.57}, "electron_density_of_states_mass_mₑ": 0.4, "effective_density_of_conduction_states_at_300_K_per_cm3": 6.2e+18, "conduction_bottom_at": "zone-boundary point k = (0, 0, 1)", "distance_to_the_next_conduction_band_of_its_spin_eV": 1.98, "distance_to_the_conduction_bottom_of_the_other_spin_eV": 0.3, "hole_mass_mₑ": 19, "hole_masses_by_direction_mₑ": {"in the ab plane": 18, "along c": 19}, "hole_density_of_states_mass_mₑ": 15, "effective_density_of_valence_states_at_300_K_per_cm3": 1.4e+21, "valence_top_at": "zone-boundary point k = (0, 0, 1)", "distance_to_the_next_valence_band_of_its_spin_eV": 0.0, "distance_to_the_valence_top_of_the_other_spin_eV": 2.09}, "structure": {"cell": {"a": 5.755, "c": 11.054}, "sites": [["Pb", "4a", 0, 0, 0.25], ["Cr", "4d", 0, 0.5, 0], ["F", "16l", 0.1746, 0.6746, 0.1235]], "relaxed_in": "r²SCAN+U (U = 1 eV on Cr)", "starting_structure": "a calculated one from the Alexandria database"}, "ground_state": {"method": "r²SCAN+U", "program": "dft", "energy_above_hull_meV_per_atom": 38, "magnetic_order": "ferromagnetic", "kind_of_order_is_decided_in_this_method": false}, "notes_on_the_results": {"notes": ["The remaining notes are on the crystal's structure and ground state.", "The crystal's relaxation began in space group C2/c with 12 atoms in the primitive cell, and ended within 0.03 Å of the higher symmetry of space group I4/mcm.", "The magnetic order is undecided, since the lowest states are too close to rank with confidence.", "The gap depends on the order: in r²SCAN+U and on the same k-points, another state, with opposed spins and no net moment, has a gap that is 0.14 eV wider."], "on_the_method": {"known_error": "We have no test on magnets or on bands as narrow as its holes', whose masses depend strongly on the functional and the U, and whose real carriers often hop as small polarons."}}, "run_times": {"this_property": ["r²SCAN+U single point with band energies, 5 runs (12 atoms, 240 k-points, spin-polarised): from 18 s (bands at 86 k-points) to 65 s (bands at 320 k-points) on 16 vCPUs (Intel Xeon), summing to 3.6 min.", "BoltzTraP2, band interpolation and Boltzmann transport (12 atoms, 8 bands, 593 irreducible k-points): 10 s on 4 vCPUs (AMD EPYC).", "Together these used 58 vCPU-minutes."]}}